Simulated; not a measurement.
{"material": "amorphous SiO₂/largely crystalline HfO₂ with an oxide layer of 50% Ba and 50% V", "family": "dipole layers between amorphous silica and largely crystalline hafnia", "design": {"dopant": "Ba", "codopant": "V", "share": 50}, "added_cations_1e14_per_cm2": {"Ba": 3.63, "V": 3.63}, "method": "Learned potentials made this structure. NEP89 quenched the two films, and PET-MAD relaxed them, and then, with every mass set to 25 u, melted the middle of the stack at 5000 K, held it at 3200 K for 4.5 ps, cooled it to 1400 K in 9 ps and then to 100 K, and relaxed it. r²SCAN at 500 eV (PAW, Γ point, dipole correction) then relaxed it for up to 12 steps, towards 0.12 eV/Å. Atoms tagged 0 stayed where the potentials put them, and those tagged 2 moved as one body. The undoped stacks' and crystalline oxides' values were calculated beforehand in the DFT code, with the same PAW files. A threshold shift is the vacuum step of a blank, which is the same stack with a layer of HfO₂, less this stack's.", "check_against_measurements": "This method missed its check: for six elements, differences between mean shifts were 0.32 V off, where 0.25 was allowed and predicting no change gives 0.44. That supports a large change's direction, and not its size. The other quantities are unchecked. No measured shift was compared for Ba. No measured shift was compared for V.", "limits": "There is no silicon channel, gate metal or fixed charge, and the layer was put at the interface by hand. The potentials have no explicit long-range electrostatics. PET-MAD's energies favour large dipoles more than r²SCAN's do, so it probably exaggerates differences between layers. The slab's free faces can set its gap. The melt's height is fixed by an assumed volume for each oxide, which the added thickness mostly repeats.", "note": "This is one small glass. Its step scatters from glass to glass by 0.6 to 1.2 V, depending on the layer, so only the mean of many is a prediction. A state's shares are as the DFT code divides it among the atoms, and another division would give other shares.", "zero_of_the_shifts": "The blank only adds HfO₂ to HfO₂, which should shift nothing, yet its vacuum step lies 0.26 ± 0.05 V from that of the stack with no layer, for an unknown cause. So the zero of these shifts is unsure by about that much, and those from the blank were mostly more negative than the measured ones.", "threshold_shift_of_all_cells_V": {"mean": -0.621, "standard_error": 0.083, "cells": 127, "mean_from_the_stack_with_no_layer": -0.362}, "r2SCAN": {"vacuum_step_hafnia_less_silica_eV": -1.754, "slab_gap_eV": 1.275, "highest_filled_state_shares": {"O": 0.9, "Si": 0.04, "Hf": 0.0, "Ba": 0.06, "V": 0.0}, "lowest_empty_state_shares": {"O": 0.27, "Si": 0.01, "Hf": 0.0, "Ba": 0.0, "V": 0.71}, "threshold_shift_V": 0.336, "largest_force_left_eV_per_angstrom": 1.046, "dopants": {"Ba": {"effective_coordination_number": 5.02, "oxygen_bond_angstrom": 2.643, "share_of_its_oxygens_on_Si": 0.61, "share_of_its_oxygens_on_Hf": 0.33}, "V": {"effective_coordination_number": 3.84, "oxygen_bond_angstrom": 1.714, "share_of_its_oxygens_on_Si": 0.4, "share_of_its_oxygens_on_Hf": 0.13}}, "Si_O_Si_bridges": 41, "oxygens_on_one_Si": 14, "O_O_bonds": 0}, "structure_from_the_learned_potentials": {"cell_angstrom": [10.5, 10.5, 30.0], "elements": "O O O O O O Si O O O O O Si Si O O Si O O Si O O Si Si O O O Si O Si Si O O O O O Si O O O Si O O Si Si Si O Si Si Si Si Si O O Si Si O O O O O Si O O Si O O O O O O O Hf O Hf Hf O Hf Hf Hf O Hf O O O O O O O Hf Hf O Hf Hf O O O O Hf O O O Hf O O O O Hf O O O O O Hf O O O Hf Hf Hf O Hf O O O Hf Hf O O O O O O O O O O Hf Hf O O O Hf O O Ba V O Ba O Ba V V O O O O V Ba O O O O O O O", "tags": "1101110100001111010000111111010101100110101000101111100111111001100000012111212122221221212121112122112121121112211121111222212211221222212111221111111111111111111111", "positions_angstrom": [[1.02, 10.271, 15.427], [2.676, 9.902, 13.406], [5.738, 10.232, 6.331], [6.072, 8.214, 10.592], [2.05, 5.582, 11.317], [4.676, 2.047, 10.13], [6.43, 6.566, 7.559], [7.757, 3.295, 16.369], [1.25, 0.537, 7.444], [0.655, 1.933, 5.323], [3.642, 8.702, 6.769], [6.142, 5.999, 9.081], [5.06, 2.766, 11.525], [5.212, 6.963, 10.043], [10.057, 1.303, 9.109], [3.406, 5.991, 13.564], [0.728, 7.141, 7.96], [2.228, 1.954, 9.455], [9.621, 7.134, 5.413], [8.644, 1.46, 8.298], [10.139, 5.967, 7.717], [3.02, 0.403, 5.651], [3.479, 5.332, 12.059], [6.645, 0.768, 12.759], [8.585, 8.797, 11.353], [7.556, 1.119, 11.476], [0.173, 7.326, 11.992], [0.526, 0.89, 16.546], [0.461, 9.756, 5.218], [7.06, 8.451, 11.894], [0.999, 1.764, 8.48], [0.426, 2.433, 15.958], [2.16, 6.698, 7.308], [0.95, 7.279, 9.541], [6.488, 3.492, 11.249], [4.944, 6.432, 6.845], [1.363, 0.512, 5.827], [7.68, 2.416, 9.162], [7.312, 1.336, 14.147], [7.773, 0.113, 8.072], [3.553, 1.031, 9.614], [8.379, 9.39, 5.902], [9.165, 3.248, 11.203], [7.14, 9.61, 6.959], [4.124, 10.233, 6.708], [3.674, 7.267, 7.48], [3.609, 9.387, 15.832], [10.28, 2.947, 6.308], [1.463, 7.073, 11.039], [9.939, 8.824, 12.288], [2.247, 9.674, 11.853], [7.824, 2.582, 10.776], [8.517, 5.783, 17.232], [0.056, 8.493, 7.364], [9.87, 8.713, 5.912], [2.291, 9.389, 14.896], [0.624, 9.845, 11.725], [2.596, 8.125, 11.485], [4.669, 6.096, 11.286], [7.081, 7.131, 12.775], [9.566, 0.439, 17.113], [9.252, 5.818, 6.361], [8.962, 2.128, 6.846], [6.429, 9.681, 12.764], [7.462, 4.552, 17.363], [9.746, 4.379, 5.717], [3.961, 7.389, 9.075], [6.796, 8.162, 7.622], [7.65, 5.815, 6.766], [4.055, 0.388, 8.202], [0.745, 3.134, 7.624], [3.146, 0.008, 10.809], [5.326, 6.797, 23.252], [8.858, 4.426, 20.994], [5.25, 0.557, 19.468], [8.974, 5.778, 19.402], [5.325, 2.913, 24.725], [6.976, 8.177, 20.638], [3.576, 4.209, 24.355], [1.79, 0.55, 19.552], [1.826, 2.913, 24.727], [7.077, 9.46, 24.353], [0.076, 0.43, 22.966], [7.076, 2.959, 22.771], [7.851, 9.545, 19.521], [5.328, 8.165, 24.723], [5.326, 0.105, 24.777], [3.405, 4.58, 18.86], [3.574, 2.958, 22.77], [1.782, 5.739, 19.464], [3.576, 9.459, 24.353], [10.487, 9.927, 19.484], [7.074, 4.209, 24.355], [0.082, 3.232, 20.676], [5.403, 9.542, 20.788], [1.89, 4.358, 20.935], [3.576, 0.431, 22.963], [6.392, 8.735, 15.702], [8.824, 6.795, 23.253], [0.079, 8.209, 22.766], [1.868, 9.537, 21.027], [8.832, 1.773, 21.056], [0.076, 9.457, 24.354], [1.854, 1.845, 21.124], [3.577, 5.682, 22.966], [0.127, 7.096, 19.088], [5.35, 1.883, 21.141], [1.825, 6.795, 23.25], [0.098, 1.918, 19.195], [0.141, 4.574, 19.088], [5.506, 0.23, 17.429], [8.826, 8.164, 24.724], [8.825, 0.106, 24.782], [7.156, 3.12, 20.615], [3.325, 7.08, 19.134], [5.296, 7.982, 17.937], [0.077, 2.957, 22.773], [8.905, 0.718, 19.084], [0.208, 8.354, 20.677], [3.67, 3.3, 20.628], [3.592, 6.275, 16.182], [5.327, 1.546, 23.252], [3.577, 8.208, 22.768], [1.826, 5.355, 24.778], [5.325, 5.355, 24.779], [5.083, 5.976, 19.023], [1.826, 1.545, 23.254], [8.827, 2.914, 24.728], [7.82, 4.038, 18.858], [5.456, 4.354, 20.369], [8.822, 5.355, 24.781], [7.074, 5.681, 22.965], [1.777, 7.008, 21.121], [7.079, 8.21, 22.767], [1.825, 8.163, 24.722], [7.078, 0.433, 22.965], [1.827, 0.104, 24.78], [3.575, 8.461, 20.624], [0.075, 4.209, 24.357], [3.683, 1.901, 19.205], [5.177, 7.025, 21.025], [8.889, 7.275, 21.076], [8.828, 1.546, 23.256], [0.074, 5.681, 22.967], [1.772, 7.806, 14.859], [5.849, 6.22, 14.677], [5.184, 9.17, 16.75], [10.025, 4.616, 14.344], [3.64, 2.743, 16.761], [3.496, 9.908, 19.187], [8.856, 5.436, 11.97], [6.989, 2.965, 14.799], [0.567, 4.142, 15.459], [1.02, 5.641, 16.337], [7.022, 1.632, 19.173], [5.232, 1.592, 12.642], [2.123, 4.208, 14.743], [2.394, 6.154, 15.138], [9.205, 8.357, 16.094], [3.905, 3.778, 12.062], [7.067, 6.611, 19.377], [5.381, 3.253, 15.028], [5.898, 5.025, 17.34], [7.436, 4.232, 13.857], [1.803, 0.89, 17.519], [9.573, 8.911, 13.809]]}, "structure_after_r2SCAN": {"cell_angstrom": [10.5, 10.5, 30.0], "elements": "O O O O O O Si O O O O O Si Si O O Si O O Si O O Si Si O O O Si O Si Si O O O O O Si O O O Si O O Si Si Si O Si Si Si Si Si O O Si Si O O O O O Si O O Si O O O O O O O Hf O Hf Hf O Hf Hf Hf O Hf O O O O O O O Hf Hf O Hf Hf O O O O Hf O O O Hf O O O O Hf O O O O O Hf O O O Hf Hf Hf O Hf O O O Hf Hf O O O O O O O O O O Hf Hf O O O Hf O O Ba V O Ba O Ba V V O O O O V Ba O O O O O O O", "tags": "1101110100001111010000111111010101100110101000101111100111111001100000012111212122221221212121112122112121121112211121111222212211221222212111221111111111111111111111", "positions_angstrom": [[1.25, 10.146, 15.62], [2.743, 9.828, 13.436], [5.738, 10.232, 6.331], [6.08, 8.214, 10.647], [2.083, 5.529, 11.226], [4.712, 1.953, 10.19], [6.43, 6.566, 7.559], [8.126, 3.603, 16.387], [1.25, 0.537, 7.444], [0.655, 1.933, 5.323], [3.642, 8.702, 6.769], [6.142, 5.999, 9.081], [5.131, 2.792, 11.504], [5.227, 6.974, 10.042], [10.054, 1.318, 9.119], [3.391, 5.942, 13.505], [0.728, 7.141, 7.96], [2.247, 1.938, 9.441], [9.621, 7.134, 5.413], [8.644, 1.46, 8.298], [10.139, 5.967, 7.717], [3.02, 0.403, 5.651], [3.5, 5.294, 11.99], [6.887, 0.958, 12.801], [8.615, 8.686, 11.431], [7.844, 1.427, 11.592], [0.2, 7.22, 12.026], [0.871, 0.839, 16.695], [0.461, 9.756, 5.218], [7.053, 8.511, 11.955], [0.999, 1.764, 8.48], [0.812, 2.338, 16.004], [2.16, 6.698, 7.308], [0.937, 7.33, 9.542], [6.486, 3.605, 11.149], [4.944, 6.432, 6.845], [1.363, 0.512, 5.827], [7.645, 2.4, 9.129], [7.498, 1.45, 14.255], [7.773, 0.113, 8.072], [3.556, 0.997, 9.63], [8.379, 9.39, 5.902], [9.147, 3.686, 10.882], [7.14, 9.61, 6.959], [4.124, 10.233, 6.708], [3.674, 7.267, 7.48], [3.84, 9.305, 15.826], [10.28, 2.947, 6.308], [1.463, 7.014, 11.017], [9.988, 8.724, 12.333], [2.273, 9.603, 11.885], [7.881, 2.805, 10.675], [8.906, 6.001, 17.452], [0.056, 8.493, 7.364], [9.87, 8.713, 5.912], [2.474, 9.283, 14.943], [0.649, 9.766, 11.783], [2.6, 8.057, 11.501], [4.695, 6.081, 11.266], [6.947, 7.282, 12.953], [9.915, 0.49, 17.334], [9.252, 5.818, 6.361], [8.962, 2.128, 6.846], [6.606, 9.882, 12.693], [7.848, 4.762, 17.502], [9.746, 4.379, 5.717], [3.961, 7.389, 9.075], [6.796, 8.162, 7.622], [7.65, 5.815, 6.766], [4.055, 0.388, 8.202], [0.745, 3.134, 7.624], [3.106, -0.031, 10.812], [5.755, 7.029, 23.463], [9.254, 4.621, 21.141], [5.624, 0.762, 19.592], [9.388, 5.975, 19.554], [5.754, 3.145, 24.936], [7.419, 8.386, 20.858], [4.004, 4.441, 24.566], [2.193, 0.725, 19.758], [2.255, 3.145, 24.938], [7.506, 9.692, 24.564], [0.505, 0.662, 23.178], [7.504, 3.191, 22.982], [8.318, 9.716, 19.733], [5.757, 8.397, 24.934], [5.754, 0.337, 24.988], [3.809, 4.784, 19.107], [4.003, 3.19, 22.981], [2.218, 5.956, 19.741], [4.005, 9.691, 24.564], [10.886, 10.158, 19.774], [7.502, 4.441, 24.566], [0.498, 3.433, 20.869], [5.849, 9.751, 20.902], [2.31, 4.561, 21.184], [4.005, 0.663, 23.174], [6.617, 8.918, 15.676], [9.252, 7.027, 23.464], [0.508, 8.441, 22.977], [2.288, 9.739, 21.236], [9.255, 1.982, 21.248], [0.505, 9.689, 24.565], [2.279, 2.05, 21.322], [4.006, 5.914, 23.177], [0.567, 7.297, 19.304], [5.744, 2.079, 21.324], [2.254, 7.027, 23.462], [0.524, 2.132, 19.368], [0.59, 4.787, 19.298], [5.88, 0.18, 17.623], [9.255, 8.396, 24.935], [9.254, 0.338, 24.993], [7.566, 3.31, 20.785], [3.779, 7.28, 19.396], [5.52, 7.905, 17.757], [0.505, 3.189, 22.984], [9.318, 0.9, 19.294], [0.619, 8.549, 20.895], [4.087, 3.48, 20.828], [3.22, 5.72, 16.165], [5.756, 1.778, 23.463], [4.006, 8.44, 22.979], [2.254, 5.587, 24.989], [5.754, 5.587, 24.99], [5.512, 6.159, 19.215], [2.254, 1.777, 23.466], [9.256, 3.146, 24.939], [8.213, 4.215, 18.995], [5.886, 4.545, 20.564], [9.251, 5.587, 24.992], [7.503, 5.913, 23.176], [2.199, 7.233, 21.356], [7.508, 8.442, 22.978], [2.254, 8.395, 24.933], [7.507, 0.665, 23.176], [2.255, 0.336, 24.991], [4.012, 8.677, 20.85], [0.503, 4.441, 24.568], [4.054, 2.108, 19.356], [5.626, 7.246, 21.256], [9.313, 7.453, 21.284], [9.256, 1.778, 23.467], [0.502, 5.913, 23.178], [1.931, 7.722, 14.901], [5.679, 6.415, 14.873], [5.426, 9.257, 16.766], [9.861, 3.575, 13.881], [3.536, 3.154, 17.003], [3.893, 10.098, 19.399], [8.714, 5.49, 12.268], [7.085, 3.006, 15.028], [0.497, 3.79, 15.01], [0.573, 5.484, 15.594], [7.428, 1.798, 19.354], [5.454, 1.738, 12.694], [2.002, 4.07, 14.266], [2.207, 5.953, 14.924], [9.282, 8.519, 16.19], [3.921, 3.743, 12.017], [7.462, 6.869, 19.539], [5.572, 2.94, 15.583], [6.284, 5.231, 17.503], [7.07, 4.3, 14.016], [2.132, 0.9, 17.686], [9.67, 8.808, 13.866]]}, "run_times": ["melt and quench of 2 cells with the learned potential PET-MAD, 64 runs (166 atoms): 2,913 to 5,235 s each on 4 vCPUs (AMD EPYC, Intel Xeon).", "r²SCAN relaxation, 128 runs (166 atoms): 122 to 1,188 s each on 16 vCPUs (AMD EPYC, Intel Xeon).", "HSE06 single point, 4 runs (166 atoms): 581 to 1,053 s each on 16 vCPUs (AMD EPYC)."]}